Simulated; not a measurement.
{"formula": "Na6MnS4", "space_group": "P6_3mc", "property": "relaxed structure and formation energy", "method": {"name": "r²SCAN", "program": "dft", "known_error": "On compounds other than oxides and halides in our tests, it missed measured formation enthalpies by 0.06 eV per atom and volumes by 1.6% on average. Its competing phases and elements may have used one too. Put on one zero, their energies agreed within 0.13 meV per atom in nine of ten, but about one magnetic run in fifty ended in another state."}, "notes": ["A learned potential took the relaxation's first steps, and DFT finished it. No distortion of lower symmetry was looked for, except any that an order of spins or orbitals brings, so the crystal may be unstable against one.", "The hull is built from a list of measured and predicted phases of these elements, in the same method. Most of those were relaxed by a learned potential and then loosely by DFT, which in a few left the potential's cell as it was.", "In our tests the cohesive energies of 22 transition metals missed by 0.4 eV per atom on average, and a compound carries its elements' errors in proportion.", "A label such as Na1 counts that element's sites, in the structure's order.", "The formation energy is relative to bcc Na, antiferromagnetic δ-Mn (lower in r²SCAN than its usual form) and orthorhombic S₈.", "Its gap is called direct or indirect in the zone of the magnetic cell, which is twice as large as the crystal's primitive cell and folds its bands.", "r²SCAN can choose the wrong magnetic order, or give one to a crystal that really has none."], "caution": "Some of these results are doubtful; see the notes after them.", "structure": {"cell": {"a": 8.956, "c": 6.919}, "sites": [["Na", "6c", 0.1464, 0.8536, 0], ["Na", "6c", 0.4679, 0.5321, 0.3312], ["Mn", "2b", "1/3", "2/3", 0.7137], ["S", "2b", "1/3", "2/3", 0.0617], ["S", "6c", 0.1862, 0.8138, 0.6049]], "relaxed_in": "r²SCAN", "before_relaxation": {"source": "a measured one from the Crystallography Open Database", "space_group": "P6_3mc", "cell": {"a": 8.996, "c": 6.951}, "sites": [["Na", "6c", 0.145, 0.855, 0], ["Na", "6c", 0.467, 0.533, 0.336], ["Mn", "2b", "1/3", "2/3", 0.708], ["S", "2b", "1/3", "2/3", 0.059], ["S", "6c", 0.184, 0.816, 0.605]]}}, "values": {"formation_energy_eV_per_atom": -1.273, "energy_above_hull_meV_per_atom": 0, "cohesive_energy_eV_per_atom": 3.23, "band_gap_eV": 2.35, "gap_is_direct": true, "least_direct_gap_eV": 2.35, "density_g_per_cm3": 2.22, "volume_Å3_per_atom": 21.85, "magnetic_order": "antiferromagnetic", "kind_of_order_is_decided_in_this_method": true, "net_moment_μB_per_formula_unit": 0.0, "dimensions_of_bonding": 3, "is_polar": true, "nearest_neighbours_Å": {"Mn–S": 2.4, "Na–S": 2.73}, "neighbours": {"Na1": "4 S (2 at 2.73, 1 at 2.80 and 1 at 2.93 Å) [NaS₄, with angles of 86, 105, 109 and 132°]", "Na2": "5 S (1 at 2.80, 2 at 2.90 and 2 at 3.18 Å) and 1 Mn at 3.19 Å [1 more S at 3.47 Å]", "Mn": "4 S (3 at 2.40 and 1 at 2.41 Å) [MnS₄ tetrahedron]", "S1": "1 Mn at 2.41 Å and 6 Na (3 at 2.80 and 3 at 2.93 Å)", "S2": "1 Mn at 2.40 Å and 7 Na at 2.73 to 3.18 Å"}, "shortest_distances_of_other_pairs_Å": {"Na–Na": 3.22}, "lowest_mixture_of_other_formulas": [{"formula": "Na2S", "space_group": "Fm-3m", "share_of_atoms": 0.545, "formation_energy_eV_per_atom": -1.274, "structure_is_from": "the Materials Project"}, {"formula": "Na2MnS2", "space_group": "Ibam", "share_of_atoms": 0.455, "formation_energy_eV_per_atom": -1.267, "structure_is_by_analogy": true}], "energy_above_that_mixture_meV_per_atom": -2}, "measured": ["Measured at an unlisted temperature: a = 8.996 Å and c = 6.951 Å (Bronger et al., Journal of Alloys and Compounds 338, 116, 2002; COD 1531188). The relaxed volume is 1.3% smaller. In the measured cell, the relaxed fractional coordinates put every atom within 0.05 Å of its measured place.", "Measured: volume 22.37 Å³/atom (diffraction)."], "notes_on_the_results": {"notes": ["Through its 4 S, Na1 shares edges with 4 Na and 1 Mn, and corners with 15 Na (Na–S–Na 92 to 152°) and 2 Mn. Through its 5 S, Na2 shares edges with 8 Na and 2 Mn, and corners with 13 Na (Na–S–Na 114 to 152°) and 1 Mn. Through its 4 S, Mn shares edges with 9 Na, and corners with 9 Na.", "Learned potentials relaxed some other structures of this formula and put them higher, and DFT didn't calculate them, so one may still be lower. The nearest is in space group P4_2/nmc, and is estimated to lie about 30 meV per atom higher.", "The relaxed crystal is itself among the listed phases, one from the Materials Project, and the Materials Project or the COD lists a sample in its space group.", "Without a U, the gap in r²SCAN of a compound with moments on an open d shell can be several times too narrow."]}, "run_times": {"relaxation_and_ground_state": ["r²SCAN single point, 4 runs (22 atoms, spin-polarised): from 20 s (36 k-points, light settings) to 34 s (36 k-points) on 4 vCPUs (AMD EPYC), summing to 1.9 min.", "r²SCAN single point, 6 runs (spin-polarised): from 23 s (22 atoms, 6×6×6 k-mesh) to 2.8 min (44 atoms, 108 k-points) on 16 vCPUs (AMD EPYC), summing to 5.1 min.", "r²SCAN relaxation (22 atoms, 36 k-points, spin-polarised, 5 steps): 16 s on 16 vCPUs (AMD EPYC).", "r²SCAN single point with band energies, 2 runs (44 atoms, 108 k-points, spin-polarised): 3.2 min (bands at 11 k-points) and 4.6 min (bands at 50 k-points) on 16 vCPUs (AMD EPYC).", "Together these used 3.6 vCPU-hours."]}}